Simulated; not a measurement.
{"formula": "Lu2NiSn6", "space_group": "Cmmm", "property": "optical response and colour of a metal", "method": {"name": "r²SCAN", "program": "dft", "known_error": "In our tests on 21 metals, its reflectance near 633 nm missed the measured one by 4 percentage points in the median, but by 19 to 28 in copper, TiN and AuAl₂, and in an earlier test by 38 in VN."}, "notes": ["The spectrum is that of independent particles, without local fields or spin–orbit coupling. The free electrons' damping isn't calculated, but taken as 0.1 eV. The transitions between bands are smeared by 0.1 eV, and their lifetimes, which would smooth peaks and dips, are left out.", "A reflectance is a flat surface's at normal incidence, and the colour is that of its mirror reflection in daylight. They and ε are means over polarisations. The film is free-standing and has that mean ε, and the sunlight is AM1.5G. The sphere is far smaller than the wavelength, and a value for a range is a mean over photon energy. The dip is the lowest clear local minimum from 390 to 750 nm, and its place is only rough.", "The lowest plasmon is taken as the first energy at which ε₁ rises through zero with an ε₂ under 2, or under 5 if that zero is sharp. The strongest peak of energy loss can lie far higher. Over 8 eV ε₁ often grazes zero, so the plasmon can be many eV wide, and another zero could have counted. Its energy hasn't been tested against measurement.", "The remaining notes are on the crystal's structure and ground state.", "r²SCAN puts grey tin, the reference for Sn, about 0.1 eV per atom too far below white tin, the metal (against the real difference in Mehl et al., arXiv:2010.07168). So a metal's formation energy can be about 0.1 eV too high for each Sn atom, as our fit to measured intermetallics also finds, with a wide scatter. That changes its energy above the hull only where elemental Sn is a competing phase."], "structure": {"cell": {"a": 4.3, "b": 22.441, "c": 4.353}, "sites": [["Lu", "4i", 0, 0.1772, 0], ["Ni", "2c", 0.5, 0, 0.5], ["Sn", "4i", 0, 0.4303, 0], ["Sn", "4j", 0, 0.0705, 0.5], ["Sn", "4j", 0, 0.2947, 0.5]], "relaxed_in": "r²SCAN", "starting_structure": "a measured one from the Crystallography Open Database"}, "values": {"unscreened_plasma_energy_of_free_electrons_eV": 4.74, "least_unscreened_plasma_energy_over_polarisations_eV": 2.99, "polarisation_of_plasmon_and_onset": "along a", "lowest_plasmon_eV": 14.47, "interband_onset_eV": null, "reflectance_percent": {"450 nm": 55, "550 nm": 59, "633 nm": 62, "650 nm": 63}, "permittivity_at_633_nm": {"ε1": -5.6, "ε2": 25}, "dip_in_reflectance": {"wavelength_nm": 460, "reflectance_percent": 55}, "interband_ε2": {"0.5 eV": 60, "0.75 eV": 54, "1 eV": 34, "1.25 eV": 33, "1.5 eV": 34, "2 eV": 24, "3 eV": 18, "5 eV": 7.5}, "plasmonic_quality_−ε1/ε2_at_633_nm": 0.23, "colour_CIELAB": {"L*": 81, "a*": 1, "b*": 3, "C*": 3}, "sunlight_absorbed_by_an_opaque_piece_percent": 36, "daylight_through_a_10_nm_film_percent": 19, "width_of_hyperbolic_range_eV": 0.0, "absorption_of_a_small_sphere_in_water_um2_per_um3": {"400 to 700 nm": 13, "700 to 1350 nm": 4.0}, "mean_interband_ε2_from_800_to_2500_nm": 41}, "ground_state": {"method": "r²SCAN", "program": "dft", "energy_above_hull_meV_per_atom": 1, "magnetic_order": "none"}, "notes_on_the_results": {"notes": ["The free electrons' plasma energy is 4.74 eV (5.7 along a, 3.0 along b and 5.1 along c). The plasmon is given for light polarised along a, where the crystal conducts best. With the transitions between bands, the lowest plasmon lies at 14.47 eV, where that polarisation's ε₁ rises through zero and ε₂, with the free electrons' part, is 0.27.", "For light polarised along a, the ε₂ of the transitions between bands is already over 1 at 0.3 eV, the lowest energy that is looked at, so no onset is given. A clear window, in which it stays under 1 just above the plasmon, is looked for only where the plasmon lies under 5 eV.", "At 633 nm, depending on the polarisation, it reflects 64% along a, 61% along b and 62% along c, a contrast of 3 points.", "The absorption of a small sphere of it in water has no strong, clear peak between 0.5 and 5 eV, but rises to 68 μm² per μm³ by 5 eV. The sphere's plasmon needs ε₁ near −3.5 and a small ε₂.", "From 1.02 eV to 1.82 eV, ε₁ is negative for one polarisation and positive for another, and that is the widest of several such stretches. But to count as hyperbolic it has to be larger in size than ε₂ in both, and no such range is 0.05 eV wide. Within that stretch it comes nearest at 1.54 eV, where ε is −8.9 + 33i along a, 14 + 40i along b and −11 + 31i along c."]}, "run_times": {"this_property": ["r²SCAN single point with independent-particle optics (9 atoms, 280 k-points, 74 empty bands): 28 min on 4 vCPUs (AMD EPYC)."]}}